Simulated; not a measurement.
{"formula": "MgHgSn2As4", "space_group": "I-4", "property": "point defect", "of": {"defect": "interstitial H"}, "method": {"name": "r²SCAN+rVV10 supercell at one k-point, searched from several starting structures in PBEsol, corrected for its size, and set against HSE06's band edges", "program": "VASP 6.6.1, with our DFT code for the band edges and the permittivity, and pydefect 0.10.1 for the correction", "known_error": "Hydrogen's levels were 0.07 eV from measured ones on average in eight semiconductors; formation energies were 0.5 eV off for Schottky and Frenkel pairs, nearly all in halides, and a like calculation of neutral oxygen vacancies was 0.8 eV off."}, "notes": ["H₂ is taken as no richer than at 1000 K and 1 bar, and all else is at 0 K.", "The remaining notes are on the crystal's structure and ground state.", "The ground state's two gaps alone don't show whether spin–orbit coupling has inverted the bands."], "caution": "Some of these results are doubtful; see the notes after them.", "structure": {"cell": {"a": 6.095, "c": 11.921}, "sites": [["Mg", "2a", 0, 0, 0], ["Hg", "2c", 0, 0.5, 0.25], ["Sn", "2b", 0, 0, 0.5], ["Sn", "2d", 0, 0.5, 0.75], ["As", "8g", 0.2467, 0.2518, 0.8766]], "relaxed_in": "r²SCAN+rVV10", "starting_structure": "a calculated one from the Open Quantum Materials Database"}, "values": {"host_band_gap_eV": 0.46, "stable_charges": [1, 0], "transition_levels": [{"charges": "+1/0", "above_valence_band_eV": 0.45, "below_conduction_band_eV": 0.0, "kind": "shallow donor"}], "formation_energy_with_fermi_level_at_valence_band_top_eV": {"+1": 0.72, "0": 1.17}, "formation_energy_with_fermi_level_in_mid_gap_eV": 0.95, "growth_for_these_energies": {"favours_the_defect": "most", "chemical_potentials_from_elements_at_0_K_eV": {"H": -0.71}, "in_equilibrium_with": ["H₂ gas at 1000 K and 1 bar"]}}, "ground_state": {"method": "r²SCAN+rVV10", "program": "our DFT code", "energy_above_hull_meV_per_atom": 13, "magnetic_order": "none"}, "notes_on_the_results": {"notes": ["Charges from +1 to −1 were calculated, in a supercell of 48 atoms whose images lie 11.3 Å apart. There, at one mean-value k-point, away from Γ, VASP relaxed ten defect structures with PBEsol, and then, with r²SCAN+rVV10, the best at each charge that the defect held. A relaxation stops, often at its first step in the second functional, once it is predicted to gain under 4 meV more in the first or 8 meV in the second, and that gain is counted. One that runs out of steps may have up to 50 meV left. The size correction (after Kumagai and Oba) uses a static permittivity of 15.8 to 17.1 by axis, from our DFT code's perturbation theory with r²SCAN. That functional gives this crystal a direct gap of only 0.19 eV, so the permittivity is a rough one, from a coarse k-mesh that avoids the points of high symmetry.", "Aligned by the mean electrostatic potential, HSE06's valence-band top lies 0.15 eV below r²SCAN+rVV10's, and its conduction-band bottom 0.15 eV above r²SCAN+rVV10's, whose gap is 0.16 eV with the supercell's settings. These values leave out spin–orbit coupling, which narrows the ground state's gap by 0.09 eV. Unless it is said below, a deep level stays put while those edges move, so its depth changes by that edge's shift.", "The level (+1/0) is shallow: no deeper state of its electron was found by a search that began in PBEsol, and a hydrogen-like model with a calculated band mass of 0.056 free-electron masses binds it by under 0.01 eV.", "At a charge of +1, it has 1 As at 1.55 Å.", "With the Fermi level at the valence-band top, the formation energy is 2.53 eV at a charge of −1. By these runs that charge is never stable, and in a larger cell the defect may not keep it.", "Only its likeliest places were calculated, so a lower one may have been missed. With so narrow a gap in r²SCAN the bands are far from parabolic, so the band mass is rough, and so is a shallow level's depth. Only the nearest neighbours are listed, so longer bonds may be left out.", "The remaining notes are on the crystal's structure and ground state.", "In r²SCAN+rVV10, a gap as narrow as this crystal's is often half the real one, or less."]}, "run_times": {"this_property": ["Our DFT code, r²SCAN single point, 2 runs (8 atoms): 10 s (4×4×4 k-mesh) and 21 s (200 k-points) on 4 vCPUs (Intel Xeon Platinum 8259CL).", "Our DFT code, r²SCAN single point with band energies, 3 runs (8 atoms, 5×5×5 k-mesh): from 15 s (bands at 3 k-points) to 30 s (bands at 97 k-points) on 4 vCPUs (Intel Xeon), summing to 62 s.", "Our DFT code, HSE06 single point (8 atoms, 75 k-points): 71 s on 16 vCPUs (AMD EPYC).", "Our DFT code, HSE06 single point with band energies (8 atoms, 75 k-points, bands at 3 k-points): 2.0 min on 16 vCPUs (AMD EPYC).", "Our DFT code, r²SCAN single point with band energies (8 atoms, 75 k-points, bands at 4 k-points): 12 s on 4 vCPUs (AMD EPYC).", "Our DFT code, r²SCAN DFPT permittivity and Born charges with their ground state (8 atoms, 4×4×4 k-mesh): 3.4 min on 16 vCPUs (AMD EPYC).", "Our DFT code, r²SCAN DFPT Γ-point phonons with their ground state (8 atoms, 4×4×4 k-mesh): 11 min on 16 vCPUs (AMD EPYC).", "pydefect, finite-size charge corrections, 11 runs: 2 to 3 s each on 4 vCPUs, summing to 30 s.", "Its runs, timed or not, include those on the perfect crystal, and any on an element, but not those behind its hull of competing phases."]}}